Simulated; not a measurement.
{"formula": "RuPSe", "space_group": "P2_1/c", "property": "relaxed structure and formation energy", "method": {"name": "r²SCAN", "program": "dft", "known_error": "On compounds other than oxides and halides in our tests, it missed measured formation enthalpies by 0.06 eV per atom and volumes by 1.6% on average. Its competing phases and elements may have used one too. Put on one zero, their energies agreed within 0.13 meV per atom in nine of ten, but about one magnetic run in fifty ended in another state."}, "notes": ["A learned potential took the relaxation's first steps, and DFT finished it. No distortion of lower symmetry was looked for, except any that an order of spins or orbitals brings, so the crystal may be unstable against one.", "The hull is built from a list of measured and predicted phases of these elements, in the same method. Most of those were relaxed by a learned potential and then loosely by DFT, which in a few left the potential's cell as it was.", "In our tests the cohesive energies of 22 transition metals missed by 0.4 eV per atom on average, and a compound carries its elements' errors in proportion.", "The formation energy is relative to hcp Ru, black P (measured enthalpies usually start from red P or else from white P, which lies higher) and trigonal Se.", "The relaxed crystal is itself among the listed phases, one from the Materials Project."], "caution": "Some of these results are doubtful; see the notes after them.", "values": {"formation_energy_eV_per_atom": -0.539, "energy_above_hull_meV_per_atom": 157, "cohesive_energy_eV_per_atom": 4.61, "band_gap_eV": 0.33, "gap_is_direct": false, "least_direct_gap_eV": 0.96, "density_g_per_cm3": 7.12, "volume_Å3_per_atom": 16.41, "magnetic_order": "none", "dimensions_of_bonding": 3, "is_polar": false, "nearest_neighbours_Å": {"Ru–P": 2.39, "P–Se": 2.4}, "neighbours": {"Ru": "3 P (1 at 2.39 and 2 at 2.40 Å), 3 Se (1 at 2.43, 1 at 2.44 and 1 at 2.45 Å) and 1 Ru at 2.99 Å [RuP₃Se₃ octahedron, angles 79 to 104°]", "P": "3 Ru (1 at 2.39 and 2 at 2.40 Å) and 1 Se at 2.40 Å", "Se": "1 P at 2.40 Å and 3 Ru (1 at 2.43, 1 at 2.44 and 1 at 2.45 Å)"}, "lowest_mixture_of_other_formulas": [{"formula": "RuP2", "space_group": "Pnnm", "share_of_atoms": 0.5, "formation_energy_eV_per_atom": -0.69, "structure_is_from": "the Materials Project"}, {"formula": "RuSe2", "space_group": "Pa-3", "share_of_atoms": 0.5, "formation_energy_eV_per_atom": -0.524, "structure_is_from": "the Materials Project"}], "energy_above_that_mixture_meV_per_atom": 69}, "measured": ["Measured: density 7.14 g/cm³ (arsenopyrite type, 298 K, X-ray density)."], "structure": {"cell": {"a": 5.937, "b": 5.948, "c": 6.016, "beta": 112.01}, "sites": [["Ru", "4e", 0.2355, 0.0098, 0.2102], ["P", "4e", 0.3553, 0.1282, 0.6203], ["Se", "4e", 0.1657, 0.6234, 0.308]], "relaxed_in": "r²SCAN", "before_relaxation": {"source": "a calculated one from the Materials Project", "space_group": "P2_1/c", "cell": {"a": 5.967, "b": 5.981, "c": 6.056, "beta": 112.08}, "sites": [["Ru", "4e", 0.236, 0.0109, 0.2097], ["P", "4e", 0.3561, 0.1287, 0.6187], ["Se", "4e", 0.1661, 0.6246, 0.3074]]}}, "notes_on_the_results": {"notes": ["With a gap as narrow as this crystal's, r²SCAN can put the wrong valley lowest, as it does in Ge.", "Through its 3 Se, Ru shares an edge with 1 Ru, and corners with 4 Ru (Ru–Se–Ru 120 to 124°). That count leaves out P.", "The crystal lies 157 meV per atom above another structure of this formula, one from our own calculations in space group P2_1/c too but with its atoms arranged differently. That structure has a formation energy of −0.696 eV per atom and 16.6 Å³ per atom, and is listed with 12 atoms in its primitive cell. On its own mesh of k-points, that structure's gap is 1.5 eV in r²SCAN.", "No moments survive from a start with parallel spins.", "The band gap is indirect, from the zone-boundary point k = (0.5, 0, 0) to Γ. The least direct gap lies at a point near k = (0.44, 0, −0.11). Here k is in the reciprocal axes of the conventional cell.", "In r²SCAN, a gap as narrow as this crystal's is often half the real one, or less."]}, "run_times": {"relaxation_and_ground_state": ["r²SCAN single point, 2 runs (12 atoms): 16 s (48 k-points, spin-polarised) and 17 s (192 k-points) on 4 vCPUs (AMD EPYC).", "r²SCAN single point (12 atoms, 256 k-points): 8 s on 16 vCPUs (AMD EPYC).", "r²SCAN relaxation (12 atoms, 96 k-points, 7 steps): 8 s on 16 vCPUs (AMD EPYC).", "r²SCAN single point with band energies (12 atoms, 120 k-points, bands at 200 k-points): 11 s on 16 vCPUs (AMD EPYC).", "r²SCAN single point with band energies, 2 runs (12 atoms, 120 k-points): 14 s (bands at 19 k-points) and 17 s (bands at 36 k-points) on 4 vCPUs (AMD EPYC).", "Together these used 11 vCPU-minutes."]}}